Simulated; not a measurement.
{"formula": "Ca4SiN4", "space_group": "P2_1/c", "property": "point defect", "of": {"defect": "Cr on Ca's site", "site": ["Ca", "4e", 0.0459, 0.0805, 0.3787]}, "method": {"name": "HSE06 supercell at one k-point, with the atoms held where r²SCAN left them after a search in PBEsol, and corrected for its size", "program": "VASP 6.6.1, with our DFT code for the band gap and the permittivities, and pydefect 0.10.1 for the correction", "known_error": "Twelve levels of V to Ni in five semiconductors, none an oxide or halide, lay 0.2 eV too near the valence band on average and up to 0.75."}, "notes": ["VASP then ran HSE06 on five of the defect's structures and on the perfect cell, with the atoms held. Those are the states that were stable in r²SCAN or might become so, with any other spin that lay lowest in PBEsol but that neither of the two could hold, and the hybrid hasn't tested any other charge. The valence-band top is the perfect cell's highest level, moved by r²SCAN's step from its k-point to the true top, and the gap of 2.5 eV is HSE06's by our DFT code.", "Only the nearest neighbours are listed, so longer bonds may be left out.", "The remaining notes are on the crystal's structure and ground state.", "The gap in r²SCAN is typically 20 to 30% too narrow, by our tests."], "caution": "Some of these results are doubtful; see the notes after them.", "structure": {"cell": {"a": 9.138, "b": 5.958, "c": 10.952, "beta": 116.29}, "sites": [["Ca", "4e", 0.0459, 0.0805, 0.3787], ["Ca", "4e", 0.149, 0.0776, 0.154], ["Ca", "4e", 0.3548, 0.6514, 0.2317], ["Ca", "4e", 0.4194, 0.244, 0.4563], ["Si", "4e", 0.233, 0.6464, 0.4516], ["N", "4e", 0.0941, 0.7458, 0.5114], ["N", "4e", 0.1626, 0.0684, 0.8256], ["N", "4e", 0.3001, 0.621, 0.8885], ["N", "4e", 0.3984, 0.5306, 0.6047]], "relaxed_in": "r²SCAN", "starting_structure": "a measured one from the Crystallography Open Database"}, "values": {"host_band_gap_eV": 2.46, "stable_charges": [3, 2, 1, 0], "further_charges_may_be_stable": true, "transition_levels": [{"charges": "+3/+2", "above_valence_band_eV": 0.1, "below_conduction_band_eV": 2.36}, {"charges": "+2/+1", "above_valence_band_eV": 0.75, "below_conduction_band_eV": 1.71}, {"charges": "+1/0", "above_valence_band_eV": 1.28, "below_conduction_band_eV": 1.18}]}, "ground_state": {"method": "r²SCAN", "program": "our DFT code", "energy_above_hull_meV_per_atom": 0, "magnetic_order": "none"}, "notes_on_the_results": {"notes": ["Charges from +4 to 0 were calculated, in a supercell of 72 atoms whose images lie 10.9 Å apart. There, at one mean-value k-point, away from Γ, VASP relaxed 31 defect structures with PBEsol, and then, with r²SCAN, the best at each charge that the defect held. A relaxation stops, often at its first step in the second functional, once it is predicted to gain under 4 meV more in the first or 8 meV in the second, and that gain is counted. One that runs out of steps may have up to 50 meV left. The size correction (after Kumagai and Oba) uses a static permittivity of 13.2 to 17.7 by axis. Of three sites it is on the one that is lowest at a charge of +4, by 0.20 and 0.33 eV in PBEsol. Its other charges were started only there, and on another site its levels may differ. Of the four sites that Ca has, only three were calculated.", "As the Fermi level rises through the gap, the defect's charge goes from +3 to +2, then +1, then 0. (+3/+2) lies 0.10 eV above the valence-band top and 2.36 eV below the conduction-band bottom. (+2/+1) lies 0.75 eV above the valence-band top and 1.71 eV below the conduction-band bottom. (+1/0) lies 1.28 eV above the valence-band top and 1.18 eV below the conduction-band bottom. No negative state was found to be stable in the gap.", "Counting from the valence-band top, the study from r²SCAN's energies, in the same gap, has (+4/+3) at 0.36 eV; (+3/+2) at 0.51 eV; (+2/+1) at 1.09 eV; (+1/0) at 1.49 eV.", "At a charge of +3, with one unpaired electron and 81% of the atoms' spin on one Cr, it has 4 N at 1.84 to 1.90 Å, where Ca had 5 N at 2.35 to 2.57 Å (of which 1 N is now 3.26 Å away), and lies 0.4 Å off the site, and one N atom has moved 0.9 Å towards the defect's site. At a charge of +2, with two unpaired electrons and 90% of the atoms' spin on one Cr, it has 4 N at 1.92 to 1.96 Å, where Ca had 5 N at 2.35 to 2.57 Å (of which 1 N is now 3.15 Å away), and lies 0.3 Å off the site, and one N atom has moved 0.8 Å towards the defect's site. At a charge of +1, with three unpaired electrons and 94% of the atoms' spin on one Cr, it has 5 N at 2.01 to 2.62 Å, where Ca had 5 N at 2.35 to 2.57 Å, and lies 0.3 Å off the site. At a charge of 0, with four unpaired electrons and 95% of the atoms' spin on one Cr, it has 4 N at 2.11 to 2.37 Å, where Ca had 5 N at 2.35 to 2.57 Å (of which 1 N is now 2.58 Å away), and lies 0.4 Å off the site.", "At a charge of +4, HSE06 leaves a force of 1.0 eV/Å, net of any in the perfect cell, on an atom of a localised state that misses being stable by 0.07 eV, so that state might gain up to some tenths of an eV by relaxing.", "Where Cr has a partly filled d or f shell, its levels are less sure, since its structures and spins come from semilocal functionals, and a hybrid too can misplace such a shell. No run was made at a negative charge, since the search stops where PBEsol shows no level of the defect's own for more electrons, so such a state isn't ruled out. That near the valence-band top, and at so high a charge, (+3/+2) may not lie in the gap at all, given the error of the correction for the cell's size.", "HSE06 often makes so wide a gap too narrow, by a few tenths of an eV or, in the widest, by over 2 eV, so levels may lie further from one edge or both than is given, and one just inside the true gap may be missed.", "The remaining notes are on the crystal's structure and ground state.", "Learned potentials relaxed some other structures of this formula and put them higher, and DFT didn't calculate them, so one may still be lower."]}, "run_times": {"this_property": ["Our DFT code, r²SCAN single point (36 atoms, 24 k-points): 13 s on 4 vCPUs (Intel Xeon 6975P-C).", "Our DFT code, HSE06 single point (36 atoms, 24 k-points): 2.1 min on 32 vCPUs (AMD EPYC).", "Our DFT code, r²SCAN single point with band energies (36 atoms, 50 k-points, bands at 4 k-points): 9 s on 16 vCPUs (AMD EPYC).", "Our DFT code, r²SCAN DFPT Γ-point phonons, permittivity and Born charges with their ground state (36 atoms, 36 k-points, further k-points of its own for the field's response): 1.9 min on 16 vCPUs (AMD EPYC).", "pydefect, finite-size charge corrections, 32 runs: 2 to 4 s each on 4 vCPUs, summing to 72 s.", "Its runs, timed or not, include those on the perfect crystal, and the semilocal search for the defect's structures."]}}